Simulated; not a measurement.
{"series": "A free film of HfO2 with faces that come from the fluorite cube's {111}, 5 layers of cations thick, at its crystal's own lattice, with 3 × (NH3 taken up) on each face of the cell", "what_changes": "the phase and its face", "about": "These values are gathered from the members' own records, and the series may have further members that aren't given here. A pair of members is compared in the methods that have both. The methods disagree on it if two put it in opposite orders, each by more than any stated margin, and it's otherwise too close to tell if one is within that margin. Signs are counted likewise. A percentage is null where the mean size is within the margin. Agreement between methods doesn't show that they're right.", "quantities": [{"quantity": "the mean surface energy of its two faces, against free NH3 at 0 K, in J/m²", "methods_and_checks": ["Single points, in VASP unless another code is named, on r²SCAN+rVV10 structures that the learned potential PET-MAD searched, at 0 K with static nuclei. One-shot HSE06 is HSE06's energy and levels on r²SCAN+rVV10's orbitals, without self-consistency. r²SCAN+rVV10's adsorption energies of water, with no vibrations, against 10 heats measured on oxides' powders: 39% off on average (our mark is 25%), and 10 are too large in size; the changes between them are 59% off (mark 50%), and 26 of 33 go the right way. This missed our marks. r²SCAN+rVV10's adsorption energies of water and ammonia, with no vibrations, against 6 from thermal desorption off single faces of TiO2 and MgO: 24% off on average (our mark is 25%), and 5 are too large in size; the changes between them are 40% off (mark 50%), and 6 of 6 go the right way. This met our marks. r²SCAN+rVV10's surface energies with water, against 7 measured on powders: 62% off on average (our mark is 25%), and 0 are too large in size; the changes between them are 92% off (mark 50%), and 13 of 17 go the right way. This missed our marks. A search with twice the effort, from another seed, found a lower form, by over 0.02 J/m², in 3 of 34 films with an ending or moved ions that keep their phase. The largest gain was 0.09 J/m², or 8% of their mean surface energy. The records give the forms so found, but a film with no such start may have missed as much."], "members": [{"member": "monoclinic (P2₁/c), (-111)", "r²SCAN+rVV10": 0.29, "r²SCAN": 0.246, "PBEsol": 0.167, "LDA": -0.019, "one-shot HSE06": 0.291}, {"member": "monoclinic (P2₁/c), (111)", "r²SCAN+rVV10": 0.519, "r²SCAN": 0.454, "PBEsol": 0.344, "LDA": 0.201, "one-shot HSE06": 0.494}, {"member": "polar orthorhombic (Pca2₁), (111)", "note": "Its faces have over 11 μC/cm² of uncancelled charge. The first empty level of the film lies so near the vacuum's that it may be a state of the vacuum."}, {"member": "tetragonal (P4₂/nmc), (101)", "note": "A film that we count as having left this phase is 0.06 J/m² lower in r²SCAN+rVV10. The bare film that its change counts from is only metastable, 0.09 J/m² over one that has left the phase, in r²SCAN+rVV10.", "r²SCAN+rVV10": 0.368, "r²SCAN": 0.298, "PBEsol": 0.19, "LDA": 0.018, "one-shot HSE06": 0.339}], "agreement": {"margin": 0.02, "all methods": {"on_each_member's_sign": {"agree": 1, "disagree": 0, "too_close_to_tell": 2}, "on_each_pair's_order": {"agree": 3, "disagree": 0}}, "r²SCAN against r²SCAN+rVV10": {"on_each_member's_sign": {"agree": 3, "disagree": 0}, "on_each_pair's_order": {"agree": 3, "disagree": 0}, "mean_difference": -0.0597, "mean_absolute_difference_as_percent_of_the_mean_size": 15.2, "mean_absolute_difference_in_changes_between_members_as_percent_of_their_mean_size": 11.4}, "PBEsol against r²SCAN+rVV10": {"on_each_member's_sign": {"agree": 3, "disagree": 0}, "on_each_pair's_order": {"agree": 3, "disagree": 0}, "mean_difference": -0.159, "mean_absolute_difference_as_percent_of_the_mean_size": 40.4, "mean_absolute_difference_in_changes_between_members_as_percent_of_their_mean_size": 24.0}, "LDA against r²SCAN+rVV10": {"on_each_member's_sign": {"agree": 1, "disagree": 0, "too_close_to_tell": 2}, "on_each_pair's_order": {"agree": 3, "disagree": 0}, "mean_difference": -0.326, "mean_absolute_difference_as_percent_of_the_mean_size": 83.0, "mean_absolute_difference_in_changes_between_members_as_percent_of_their_mean_size": 17.9}, "one-shot HSE06 against r²SCAN+rVV10": {"on_each_member's_sign": {"agree": 3, "disagree": 0}, "on_each_pair's_order": {"agree": 3, "disagree": 0}, "mean_difference": -0.0177, "mean_absolute_difference_as_percent_of_the_mean_size": 4.7, "mean_absolute_difference_in_changes_between_members_as_percent_of_their_mean_size": 13.1}}}, {"quantity": "the film's energy over the compound's usual crystal, against free NH3 at 0 K, in meV per cation", "methods_and_checks": ["Single points, in VASP unless another code is named, on r²SCAN+rVV10 structures that the learned potential PET-MAD searched, at 0 K with static nuclei. One-shot HSE06 is HSE06's energy and levels on r²SCAN+rVV10's orbitals, without self-consistency. r²SCAN+rVV10's adsorption energies of water, with no vibrations, against 10 heats measured on oxides' powders: 39% off on average (our mark is 25%), and 10 are too large in size; the changes between them are 59% off (mark 50%), and 26 of 33 go the right way. This missed our marks. r²SCAN+rVV10's adsorption energies of water and ammonia, with no vibrations, against 6 from thermal desorption off single faces of TiO2 and MgO: 24% off on average (our mark is 25%), and 5 are too large in size; the changes between them are 40% off (mark 50%), and 6 of 6 go the right way. This met our marks. r²SCAN+rVV10's surface energies with water, against 7 measured on powders: 62% off on average (our mark is 25%), and 0 are too large in size; the changes between them are 92% off (mark 50%), and 13 of 17 go the right way. This missed our marks. A search with twice the effort, from another seed, found a lower form, by over 0.02 J/m², in 3 of 34 films with an ending or moved ions that keep their phase. The largest gain was 0.09 J/m², or 8% of their mean surface energy. The records give the forms so found, but a film with no such start may have missed as much."], "members": [{"member": "monoclinic (P2₁/c), (-111)", "r²SCAN+rVV10": 78.9, "r²SCAN": 67.0, "PBEsol": 45.4, "LDA": -5.2, "one-shot HSE06": 79.1}, {"member": "monoclinic (P2₁/c), (111)", "r²SCAN+rVV10": 157.3, "r²SCAN": 137.6, "PBEsol": 104.4, "LDA": 60.9, "one-shot HSE06": 149.9}, {"member": "polar orthorhombic (Pca2₁), (111)", "note": "Its faces have over 11 μC/cm² of uncancelled charge. The first empty level of the film lies so near the vacuum's that it may be a state of the vacuum.", "r²SCAN+rVV10": 198.4, "r²SCAN": 198.5, "PBEsol": 161.1, "LDA": 98.1, "one-shot HSE06": 221.1}, {"member": "tetragonal (P4₂/nmc), (101)", "note": "A film that we count as having left this phase is 0.06 J/m² lower in r²SCAN+rVV10. The bare film that its change counts from is only metastable, 0.09 J/m² over one that has left the phase, in r²SCAN+rVV10.", "r²SCAN+rVV10": 230.5, "r²SCAN": 230.7, "PBEsol": 187.7, "LDA": 119.7, "one-shot HSE06": 250.1}], "agreement": {"margin": 3.0, "all methods": {"on_each_member's_sign": {"agree": 3, "disagree": 1}, "on_each_pair's_order": {"agree": 6, "disagree": 0}}, "r²SCAN against r²SCAN+rVV10": {"on_each_member's_sign": {"agree": 4, "disagree": 0}, "on_each_pair's_order": {"agree": 6, "disagree": 0}, "mean_difference": -7.83, "mean_absolute_difference_as_percent_of_the_mean_size": 4.8, "mean_absolute_difference_in_changes_between_members_as_percent_of_their_mean_size": 14.5}, "PBEsol against r²SCAN+rVV10": {"on_each_member's_sign": {"agree": 4, "disagree": 0}, "on_each_pair's_order": {"agree": 6, "disagree": 0}, "mean_difference": -41.6, "mean_absolute_difference_as_percent_of_the_mean_size": 25.0, "mean_absolute_difference_in_changes_between_members_as_percent_of_their_mean_size": 12.8}, "LDA against r²SCAN+rVV10": {"on_each_member's_sign": {"agree": 3, "disagree": 1}, "on_each_pair's_order": {"agree": 6, "disagree": 0}, "mean_difference": -97.9, "mean_absolute_difference_as_percent_of_the_mean_size": 58.9, "mean_absolute_difference_in_changes_between_members_as_percent_of_their_mean_size": 16.9}, "one-shot HSE06 against r²SCAN+rVV10": {"on_each_member's_sign": {"agree": 4, "disagree": 0}, "on_each_pair's_order": {"agree": 6, "disagree": 0}, "mean_difference": 8.77, "mean_absolute_difference_as_percent_of_the_mean_size": 7.5, "mean_absolute_difference_in_changes_between_members_as_percent_of_their_mean_size": 22.1}}}, {"quantity": "the film's gap, in eV", "methods_and_checks": ["Single points, in VASP unless another code is named, on r²SCAN+rVV10 structures that the learned potential PET-MAD searched, at 0 K with static nuclei. One-shot HSE06 is HSE06's energy and levels on r²SCAN+rVV10's orbitals, without self-consistency. The crystals' ionisation energies in HSE06, one-shot or self-consistent, against 9 from photoemission on oxides and GaN: 7% off on average (our mark is 10%), and 3 are too large in size; the changes between them are 71% off (mark 50%), and 24 of 27 go the right way. This missed our marks. A search with twice the effort, from another seed, found a lower form, by over 0.02 J/m², in 3 of 34 films with an ending or moved ions that keep their phase. The largest gain was 0.09 J/m², or 8% of their mean surface energy. The records give the forms so found, but a film with no such start may have missed as much. With hydrogen on the faces, the levels depend on which of several nearly tied arrangements is lowest. In 33 of our first 94 watered films with several forms, those within 0.1 eV of each other differed by over 0.5 eV in the vacuum's step, and by up to 1.9 eV, or 30% of an ionisation energy. One-shot gaps are wider than self-consistent ones by 10% in TiO2, 32% in CeO2, and within 5% of them in our other compounds that had both."], "members": [{"member": "monoclinic (P2₁/c), (-111)", "r²SCAN+rVV10": 3.71, "one-shot HSE06": 4.39}, {"member": "monoclinic (P2₁/c), (111)", "r²SCAN+rVV10": 3.81, "one-shot HSE06": 4.5}, {"member": "polar orthorhombic (Pca2₁), (111)", "note": "Its faces have over 11 μC/cm² of uncancelled charge. The first empty level of the film lies so near the vacuum's that it may be a state of the vacuum.", "r²SCAN+rVV10": 2.22, "one-shot HSE06": 2.89}, {"member": "tetragonal (P4₂/nmc), (101)", "note": "A film that we count as having left this phase is 0.06 J/m² lower in r²SCAN+rVV10. The bare film that its change counts from is only metastable, 0.09 J/m² over one that has left the phase, in r²SCAN+rVV10.", "r²SCAN+rVV10": 3.8, "one-shot HSE06": 4.46}], "agreement": {"margin": 0.05, "one-shot HSE06 against r²SCAN+rVV10": {"on_each_member's_sign": {"agree": 4, "disagree": 0}, "on_each_pair's_order": {"agree": 5, "disagree": 0, "too_close_to_tell": 1}, "mean_difference": 0.675, "mean_absolute_difference_as_percent_of_the_mean_size": 19.9, "mean_absolute_difference_in_changes_between_members_as_percent_of_their_mean_size": 2.1}}}, {"quantity": "the crystal's ionisation energy through the film's faces, as their mean, in eV", "methods_and_checks": ["Single points, in VASP unless another code is named, on r²SCAN+rVV10 structures that the learned potential PET-MAD searched, at 0 K with static nuclei. One-shot HSE06 is HSE06's energy and levels on r²SCAN+rVV10's orbitals, without self-consistency. The crystals' ionisation energies in HSE06, one-shot or self-consistent, against 9 from photoemission on oxides and GaN: 7% off on average (our mark is 10%), and 3 are too large in size; the changes between them are 71% off (mark 50%), and 24 of 27 go the right way. This missed our marks. A search with twice the effort, from another seed, found a lower form, by over 0.02 J/m², in 3 of 34 films with an ending or moved ions that keep their phase. The largest gain was 0.09 J/m², or 8% of their mean surface energy. The records give the forms so found, but a film with no such start may have missed as much. With hydrogen on the faces, the levels depend on which of several nearly tied arrangements is lowest. In 33 of our first 94 watered films with several forms, those within 0.1 eV of each other differed by over 0.5 eV in the vacuum's step, and by up to 1.9 eV, or 30% of an ionisation energy. One-shot gaps are wider than self-consistent ones by 10% in TiO2, 32% in CeO2, and within 5% of them in our other compounds that had both."], "members": [{"member": "monoclinic (P2₁/c), (-111)", "r²SCAN+rVV10": 4.47, "one-shot HSE06": 5.21}, {"member": "monoclinic (P2₁/c), (111)", "r²SCAN+rVV10": 4.48, "one-shot HSE06": 5.21}, {"member": "polar orthorhombic (Pca2₁), (111)", "note": "Its faces have over 11 μC/cm² of uncancelled charge. The first empty level of the film lies so near the vacuum's that it may be a state of the vacuum."}, {"member": "tetragonal (P4₂/nmc), (101)", "note": "A film that we count as having left this phase is 0.06 J/m² lower in r²SCAN+rVV10. The bare film that its change counts from is only metastable, 0.09 J/m² over one that has left the phase, in r²SCAN+rVV10.", "r²SCAN+rVV10": 5.22, "one-shot HSE06": 5.93}], "agreement": {"margin": 0.05, "one-shot HSE06 against r²SCAN+rVV10": {"on_each_member's_sign": {"agree": 3, "disagree": 0}, "on_each_pair's_order": {"agree": 2, "disagree": 0, "too_close_to_tell": 1}, "mean_difference": 0.727, "mean_absolute_difference_as_percent_of_the_mean_size": 15.4, "mean_absolute_difference_in_changes_between_members_as_percent_of_their_mean_size": 4.0}}}, {"quantity": "the energy of the change from the bare film, against free NH3 at 0 K, in eV for each (NH3 taken up)", "methods_and_checks": ["Single points, in VASP unless another code is named, on r²SCAN+rVV10 structures that the learned potential PET-MAD searched, at 0 K with static nuclei. One-shot HSE06 is HSE06's energy and levels on r²SCAN+rVV10's orbitals, without self-consistency. r²SCAN+rVV10's adsorption energies of water, with no vibrations, against 10 heats measured on oxides' powders: 39% off on average (our mark is 25%), and 10 are too large in size; the changes between them are 59% off (mark 50%), and 26 of 33 go the right way. This missed our marks. r²SCAN+rVV10's adsorption energies of water and ammonia, with no vibrations, against 6 from thermal desorption off single faces of TiO2 and MgO: 24% off on average (our mark is 25%), and 5 are too large in size; the changes between them are 40% off (mark 50%), and 6 of 6 go the right way. This met our marks. r²SCAN+rVV10's surface energies with water, against 7 measured on powders: 62% off on average (our mark is 25%), and 0 are too large in size; the changes between them are 92% off (mark 50%), and 13 of 17 go the right way. This missed our marks. A search with twice the effort, from another seed, found a lower form, by over 0.02 J/m², in 3 of 34 films with an ending or moved ions that keep their phase. The largest gain was 0.09 J/m², or 8% of their mean surface energy. The records give the forms so found, but a film with no such start may have missed as much."], "members": [{"member": "monoclinic (P2₁/c), (-111)", "r²SCAN+rVV10": -1.101, "r²SCAN": -0.921, "PBEsol": -0.917, "LDA": -1.283, "one-shot HSE06": -0.76}, {"member": "monoclinic (P2₁/c), (111)", "r²SCAN+rVV10": -1.225, "r²SCAN": -1.045, "PBEsol": -1.069, "LDA": -1.459, "one-shot HSE06": -0.866}, {"member": "polar orthorhombic (Pca2₁), (111)", "note": "Its faces have over 11 μC/cm² of uncancelled charge. The first empty level of the film lies so near the vacuum's that it may be a state of the vacuum.", "r²SCAN+rVV10": -1.136, "r²SCAN": -0.947, "PBEsol": -0.992, "LDA": -1.394, "one-shot HSE06": -0.77}, {"member": "tetragonal (P4₂/nmc), (101)", "note": "A film that we count as having left this phase is 0.06 J/m² lower in r²SCAN+rVV10. The bare film that its change counts from is only metastable, 0.09 J/m² over one that has left the phase, in r²SCAN+rVV10.", "r²SCAN+rVV10": -1.106, "r²SCAN": -0.946, "PBEsol": -0.979, "LDA": -1.357, "one-shot HSE06": -0.803}], "agreement": {"margin": 0.03, "all methods": {"on_each_member's_sign": {"agree": 4, "disagree": 0}, "on_each_pair's_order": {"agree": 3, "disagree": 1, "too_close_to_tell": 2}}, "r²SCAN against r²SCAN+rVV10": {"on_each_member's_sign": {"agree": 4, "disagree": 0}, "on_each_pair's_order": {"agree": 3, "disagree": 0, "too_close_to_tell": 3}, "mean_difference": 0.177, "mean_absolute_difference_as_percent_of_the_mean_size": 15.5, "mean_absolute_difference_in_changes_between_members_as_percent_of_their_mean_size": 21.6}, "PBEsol against r²SCAN+rVV10": {"on_each_member's_sign": {"agree": 4, "disagree": 0}, "on_each_pair's_order": {"agree": 4, "disagree": 0, "too_close_to_tell": 2}, "mean_difference": 0.153, "mean_absolute_difference_as_percent_of_the_mean_size": 13.4, "mean_absolute_difference_in_changes_between_members_as_percent_of_their_mean_size": 45.5}, "LDA against r²SCAN+rVV10": {"on_each_member's_sign": {"agree": 4, "disagree": 0}, "on_each_pair's_order": {"agree": 4, "disagree": 0, "too_close_to_tell": 2}, "mean_difference": -0.231, "mean_absolute_difference_as_percent_of_the_mean_size": 20.2, "mean_absolute_difference_in_changes_between_members_as_percent_of_their_mean_size": 60.9}, "one-shot HSE06 against r²SCAN+rVV10": {"on_each_member's_sign": {"agree": 4, "disagree": 0}, "on_each_pair's_order": {"agree": 3, "disagree": 0, "too_close_to_tell": 3}, "mean_difference": 0.342, "mean_absolute_difference_as_percent_of_the_mean_size": 30.0, "mean_absolute_difference_in_changes_between_members_as_percent_of_their_mean_size": 51.5}}}, {"quantity": "the mean surface stress, in N/m", "methods_and_checks": ["Single points, in VASP unless another code is named, on r²SCAN+rVV10 structures that the learned potential PET-MAD searched, at 0 K with static nuclei. One-shot HSE06 is HSE06's energy and levels on r²SCAN+rVV10's orbitals, without self-consistency. It hasn't been checked against measurements. A search with twice the effort, from another seed, found a lower form, by over 0.02 J/m², in 3 of 34 films with an ending or moved ions that keep their phase. The largest gain was 0.09 J/m², or 8% of their mean surface energy. The records give the forms so found, but a film with no such start may have missed as much."], "members": [{"member": "monoclinic (P2₁/c), (-111)", "r²SCAN+rVV10": 0.55}, {"member": "monoclinic (P2₁/c), (111)", "r²SCAN+rVV10": 1.43}, {"member": "polar orthorhombic (Pca2₁), (111)", "note": "Its faces have over 11 μC/cm² of uncancelled charge. The first empty level of the film lies so near the vacuum's that it may be a state of the vacuum."}, {"member": "tetragonal (P4₂/nmc), (101)", "note": "A film that we count as having left this phase is 0.06 J/m² lower in r²SCAN+rVV10. The bare film that its change counts from is only metastable, 0.09 J/m² over one that has left the phase, in r²SCAN+rVV10.", "r²SCAN+rVV10": -0.84}]}]}